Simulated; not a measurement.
{"formula": "RuGa3", "space_group": "P4_2/mnm", "property": "point defect", "of": {"defect": "C on Ga's site", "site": ["Ga", "4c", 0, 0.5, 0]}, "method": {"name": "r²SCAN supercell at one k-point, searched from several starting structures in PBEsol, corrected for its size, and set against HSE06's band edges", "program": "VASP 6.6.1, with our DFT code for the band edges and the permittivity, and pydefect 0.10.1 for the correction", "known_error": "Twenty donors' levels were 0.15 eV from measured ones on average, but the seven deeper than 0.1 eV were 0.4 off and the worst 1.4; formation energies were 0.5 eV off for Schottky and Frenkel pairs, nearly all in halides, and a like calculation of neutral oxygen vacancies was 0.8 eV off."}, "notes": ["Charges from +1 to −1 were calculated, in a supercell of 64 atoms whose images lie 11.3 Å apart. There, at one mean-value k-point, away from Γ, VASP relaxed eleven defect structures with PBEsol, and then, with r²SCAN, the best at each charge that the defect held. A relaxation stops, often at its first step in the second functional, once it is predicted to gain under 4 meV more in the first or 8 meV in the second, and that gain is counted. One that runs out of steps may have up to 50 meV left. The size correction (after Kumagai and Oba) uses a static permittivity of 31 to 40 by axis. Of two sites it is on the one that is lowest at a charge of +1, by 0.99 eV in PBEsol. Its other charges were started only there, and on another site its levels may differ.", "Only the nearest neighbours are listed, so longer bonds may be left out.", "The remaining notes are on the crystal's structure and ground state.", "In an intermetallic compound, boride, carbide or silicide of a transition metal, the gap in r²SCAN can be too wide as well as too narrow."], "caution": "Some of these results are doubtful; see the notes after them.", "structure": {"cell": {"a": 6.461, "c": 6.727}, "sites": [["Ru", "4f", 0.1598, 0.1598, 0], ["Ga", "4c", 0, 0.5, 0], ["Ga", "8j", 0.3455, 0.3455, 0.2655]], "relaxed_in": "r²SCAN", "starting_structure": "a measured one from the Crystallography Open Database"}, "values": {"host_band_gap_eV": 0.8, "stable_charges": [1, 0], "further_charges_may_be_stable": true, "transition_levels": [{"charges": "+1/0", "above_valence_band_eV": 0.79, "below_conduction_band_eV": 0.01, "kind": "shallow donor"}], "formation_energy_with_fermi_level_at_valence_band_top_eV": {"+1": 2.65, "0": 3.45}, "formation_energy_with_fermi_level_in_mid_gap_eV": 3.05, "growth_for_these_energies": {"favours_the_defect": "most", "chemical_potentials_from_elements_at_0_K_eV": {"C": 0.0, "Ga": -0.28}, "in_equilibrium_with": ["elemental C", "solid RuGa₂ from the Materials Project"]}}, "ground_state": {"method": "r²SCAN", "program": "our DFT code", "energy_above_hull_meV_per_atom": 0, "magnetic_order": "none"}, "notes_on_the_results": {"notes": ["Aligned by the mean electrostatic potential, HSE06's valence-band top lies 0.12 eV below r²SCAN's, and its conduction-band bottom 0.09 eV above r²SCAN's, whose gap is 0.59 eV with the supercell's settings. Unless it is said below, a deep level stays put while those edges move, so its depth changes by that edge's shift.", "The level (+1/0) is shallow: no deeper state of its electron was found by a search that began in PBEsol, and a hydrogen-like model with a calculated band mass of 0.71 free-electron masses binds it by under 0.01 eV.", "At a charge of +1, it has 2 Ru at 1.93 Å and 4 Ga at 2.90 Å, where Ga had 2 Ru at 2.43 Å and 4 Ga at 2.91 Å.", "This method can miss carriers that trap themselves on low-spin Co in its oxides, so it may miss one on Ru here, and a shallow level may in truth be deep. At a charge of −1 the extra electrons spread widely from each of the search's usual starting structures that settled in PBEsol, whose conduction band lies too low. A DX centre isn't ruled out."]}, "run_times": {"this_property": ["Our DFT code, r²SCAN single point (16 atoms, 36 k-points): 17 s on 4 vCPUs (Intel Xeon).", "Our DFT code, HSE06 single point with band energies (16 atoms, 54 k-points, bands at 5 k-points): 3.5 min on 16 vCPUs (Intel Xeon).", "Our DFT code, r²SCAN single point with band energies (16 atoms, 5×5×5 k-mesh, bands at 4 k-points): 21 s on 4 vCPUs (Intel Xeon Platinum 8259CL).", "Our DFT code, r²SCAN DFPT Γ-point phonons, permittivity and Born charges with their ground state (16 atoms, 5×5×5 k-mesh, further k-points of its own for the field's response): 2.9 min on 16 vCPUs (AMD EPYC).", "pydefect, finite-size charge corrections, 10 runs: 2 to 3 s each on 4 vCPUs (AMD EPYC), summing to 28 s.", "Its runs, timed or not, include those on the perfect crystal, and any on an element, but not those behind its hull of competing phases."]}}